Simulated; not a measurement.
{"formula": "CeMn2I8", "space_group": "C2/m", "property": "refractive index and optical absorption", "method": {"name": "r²SCAN+U+rVV10 by independent particles, moved to HSE06's gap, without excitons, local fields, phonons or spin–orbit coupling", "program": "dft", "known_error": "We have no test on magnets, and in our tests on 54 other crystals with direct gaps over 1.2 eV, it missed the refractive index measured below the gap by 3% on average."}, "notes": ["Spin–orbit coupling, which is left out, narrows the band gap by an estimated 0.14 eV, and may move the onsets by as much.", "The onsets share the error of HSE06's gap. We have no test on such magnets, and in our tests on 44 magnetic insulators of 3d metals HSE06 missed the measured gap by 0.7 eV on average.", "The remaining notes are on the crystal's structure and ground state.", "r²SCAN leaves the 4f electron of trivalent Ce at the Fermi level, which can make an insulator a metal. A partly filled 4f shell has several states in r²SCAN, and a calculation can end in one that is up to 0.1 eV per atom above the lowest.", "In our tests on five chlorides and bromides, the gap in r²SCAN with a U was up to 1.5 eV too narrow.", "With spin–orbit coupling a gap in r²SCAN+U+rVV10 is usually too narrow, so it needn't be nearer the real one than the gap without.", "r²SCAN+U+rVV10 can choose the wrong magnetic order, or give one to a crystal that really has none."], "caution": "The crystal's structure or ground state is in some doubt; see the notes after the results.", "values": {"refractive_index_at_long_wavelengths": 2.09, "electronic_permittivity": 4.36, "refractive_index_at_589_nm": 2.35, "refractive_index_at_589_nm_by_polarisation": {"along b": 2.17, "at 37° from a": 2.35, "at 12° from c": 2.54}, "birefringence_at_long_wavelengths": 0.154, "birefringence_at_589_nm": 0.373, "abbe_number": null, "onset_of_direct_absorption_at_1_per_μm_eV": 1.8, "onset_above_band_gap_eV": 0.21, "onset_of_direct_absorption_at_10_per_μm_eV": 2.04, "direct_absorption_at_589_nm_per_μm": 12, "efficiency_of_an_ideal_solar_cell_0.5_μm_thick_by_direct_absorption_percent": 24.2}, "structure": {"cell": {"a": 11.775, "b": 11.582, "c": 8.075, "beta": 115.25}, "sites": [["Ce", "2a", 0, 0, 0], ["Mn", "4i", 0.3402, 0, 0.3728], ["I", "4i", 0.1313, 0, 0.7623], ["I", "4i", 0.474, 0, 0.7418], ["I", "8j", 0.1861, 0.1859, 0.2376]], "relaxed_in": "r²SCAN+U+rVV10 (U = 1.7 eV on Mn)", "starting_structure": "a calculated one from the Alexandria database"}, "ground_state": {"method": "r²SCAN+U+rVV10", "program": "dft", "energy_above_hull_meV_per_atom": 106, "magnetic_order": "antiferromagnetic"}, "notes_on_the_results": {"notes": ["Every transition is moved up by 0.88 eV, which makes the least direct gap 1.62 eV, as in HSE06. The band gap in HSE06 is 1.60 eV, and without phonons nothing is absorbed between the two.", "The transition across r²SCAN+U+rVV10's least direct gap is forbidden or nearly so: its Kane energy 2|p|²/m is under 0.01 eV. The first transition at that point whose mean Kane energy is 1 eV or more lies 2.97 eV higher.", "Some polarisation reaches 1 per μm at 1.79 eV, and at 1.92 eV all of them do, a spread of 0.13 eV. The first polarisation lies along b and the last at 18° from c, 90° apart.", "Up to 9 eV, the mean ε₂, smoothed by 0.1 eV, has peaks of 2.6 at 2.2 eV, 1.5 at 4.0 eV and 4.0 at 5.2 eV.", "Light of 589 nm lies above the direct gap, so the index there is the real part of a complex one, which we haven't tested and which can change fast with the wavelength. The mean index doesn't rise from 656 nm to 486, where it is 2.49 and 1.95, so it has no Abbe number.", "Sunlight (AM1.5G) offers 25.6 mA/cm² above the band gap of 1.60 eV, of which a film 500 nm thick on a mirror, with no reflection at its front, absorbs 20.3. With only the radiative loss of a perfect absorber with that gap, a film's efficiency would be 24.2%. That is as uncertain as the absorption near the edge.", "The shift exceeds the gap that it corrects, so the strength of the absorption near the edge is uncertain. Where that absorption is strong, the index is uncertain too, even at long wavelengths. In a magnet one shift for all transitions is crude, and those within an ion's own shell, which colour many such crystals, are missing. Local fields would lower the index and the absorption most for light polarised perpendicular to its chains. If p, d or f levels of I form a band edge, spin–orbit coupling mixes them, which can brighten a weak or forbidden transition, though not one that parity forbids, and can shrink the spread between polarisations. r²SCAN+U+rVV10 misplaces the f levels of Ce, so the transitions from or to them are unreliable.", "The remaining notes are on the crystal's structure and ground state.", "The ground state's band edges weren't searched for again with spin–orbit coupling, so its gap with that may be too wide.", "Its Ce comes out tetravalent, with no moment, which is doubtful in a compound without N, O, F or Cl: in our tests Ce was trivalent in all 30 such compounds that had a gap and a measured structure, though most of their formulas ask for that. So the real crystal, if it exists, may have moments on Ce, and then a narrower gap or none, whatever the method's usual error."]}, "run_times": {"this_property": ["HSE06 single point with band energies (22 atoms, 9 k-points, bands at 6 k-points, spin-polarised): 20 min on 32 vCPUs (Intel Xeon).", "r²SCAN+U+rVV10 single point with independent-particle optics, 2 runs (22 atoms, 50 k-points, spin-polarised): 58 s (1 k-point for the optics, 85 empty bands) and 83 min (207 empty bands, k·p interpolation between the k-points) on 16 vCPUs.", "Together these used 33 vCPU-hours."]}}